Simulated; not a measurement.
{"formula": "Rb4ScPu3S8", "space_group": "R-3m", "property": "orbital make-up of the electronic states", "method": {"name": "r²SCAN+rVV10, with Löwdin's projections of the states", "program": "our DFT code", "known_error": "In our tests on 61 crystals, our DFT code and VASP agreed within 0.05 eV on a centre and 1 point on a share nine times in ten, but another choice of orbitals often changes a share by 10 to 60% of itself, and typically moves a centre by 0.1 eV, or by 0.3 for an early metal's d and 0.7 for a metal's p."}, "notes": ["Our DFT code projects the states on free atoms' orbitals, made orthogonal by Löwdin's method, and our own script averages over energy, so counts and shares are approximate.", "A shell's centre is the mean energy of the middle 80% of its filled states, over all its element's atoms, and its marks are the means around their 10% and 90% points. Its count includes its share of the bonds, so a formally empty shell has one too.", "Energies are from the valence-band top, and states are counted down to −12 eV, or −17 for Rb 4p, Sc 3d, Pu 6d and S 3p. A shell may have gaps between its marks, so its centre is a mean and needn't be a level. Weight in a distant band can pull a mark far out, and the centre too.", "In reality the 5f states of Pu are much changed by spin–orbit coupling and by correlation, which are left out, so their figures are only a rough guide.", "The shares of the highest filled and the lowest empty state are means over any states that are degenerate with them. Those within 0.3 eV can differ, since a flatter band nearby can outweigh that state.", "The rest of the states lies in shells that aren't named, such as most elements' outer s, or in no orbital, as between the atoms. Most metals' empty p shells aren't projected on, so their neighbours' counts and shares take in part of that weight.", "The d shells of Sc and Pu are wide enough to take in part of the neighbours' states, so their weight in the filled states can be too high.", "These states are calculated without spin–orbit coupling, which would split Rb 4p.", "The remaining notes are on the crystal's structure and ground state.", "A partly filled 5f shell has several states in r²SCAN, and a calculation can end in one that is up to 0.1 eV per atom above the lowest, with another gap and another ranking of the magnetic orders.", "r²SCAN puts the filled 5f levels of plutonium too high and the empty ones too low, so the real gap may be much wider than r²SCAN's.", "With spin–orbit coupling a gap in r²SCAN+rVV10 is usually too narrow, so it needn't be nearer the real one than the gap without.", "r²SCAN+rVV10 can choose the wrong magnetic order, or give one to a crystal that really has none."], "caution": "The crystal's structure or ground state is in some doubt; see the notes after the results.", "structure": {"cell": {"a": 8.153, "c": 22.72}, "sites": [["Rb", "3a", 0, 0, 0], ["Rb", "9e", 0.5, 0, 0], ["Sc", "3b", 0, 0, 0.5], ["Pu", "9d", 0.5, 0, 0.5], ["S", "6c", 0, 0, 0.2328], ["S", "18h", 0.1588, 0.8412, 0.5634]], "relaxed_in": "r²SCAN+rVV10", "starting_structure": "a calculated one from the Alexandria database"}, "values": {"filled_shells": {"Rb 4p": {"electrons_per_atom": 6.0, "centre_eV": -11.75, "lower_mark_eV": -12.5, "upper_mark_eV": -11.4}, "Sc 3d": {"electrons_per_atom": 1.5, "centre_eV": null, "lower_mark_eV": null, "upper_mark_eV": -2.2}, "Pu 6d": {"electrons_per_atom": 2.0, "centre_eV": null, "lower_mark_eV": null, "upper_mark_eV": -2.6}, "Pu 5f": {"electrons_per_atom": 5.3, "centre_eV": -0.78, "lower_mark_eV": -2.3, "upper_mark_eV": -0.1}, "S 3p": {"electrons_per_atom": 4.8, "centre_eV": -3.0, "lower_mark_eV": -4.1, "upper_mark_eV": -2.1}}, "shares_within_0.3_eV_of_the_valence_band_top_percent": {"Pu 5f": 95, "S 3p": 3, "Pu 6d": 1, "the rest": 1}, "shares_within_0.3_eV_of_the_conduction_band_bottom_percent": {"Pu 5f": 83, "S 3p": 6, "Pu 6d": 5, "Sc 3d": 3, "the rest": 3}, "shares_of_the_highest_filled_state_percent": {"Pu 5f": 96, "S 3p": 4, "the rest": 1}, "shares_of_the_lowest_empty_state_percent": {"Pu 5f": 85, "Pu 6d": 7, "Sc 3d": 4, "S 3p": 2, "the rest": 2}, "other_spins_edge_below_the_valence_band_top_eV": 1.8, "other_spins_edge_above_the_conduction_band_bottom_eV": 0.45, "top_and_bottom_have_opposite_spins": false}, "ground_state": {"method": "r²SCAN+rVV10", "program": "our DFT code", "energy_above_hull_meV_per_atom": 7, "magnetic_order": "ferromagnetic", "kind_of_order_is_decided_in_this_method": false}, "notes_on_the_results": {"notes": ["Part of Sc 3d lies far down, among the s bands, which pull its lower mark down to −8.8 eV, and can pull its centre too, which comes out at −3.33 eV, so neither is given as a value.", "Part of Pu 6d lies far down, among the s bands, which pull its lower mark down to −12.9 eV, and can pull its centre too, which comes out at −5.25 eV, so neither is given as a value.", "The highest energy at which Rb 4p holds most of the states is −11.13 eV, and the next band begins 6.30 eV above that.", "The remaining notes are on the crystal's structure and ground state.", "The ground state's moments on plutonium are the spins alone, without the orbital moments that spin–orbit coupling brings. The real moments on plutonium, and their order, may be quite different, or they may vanish.", "The magnetic order is undecided, since the lowest states are too close to rank with confidence."]}, "run_times": {"this_property": ["Our DFT code, r²SCAN+rVV10 single point with density of states (16 atoms, 5×5×5 k-mesh, 9×9×9 k-mesh for the density of states, spin-polarised): 80 s on 16 vCPUs (AMD EPYC)."]}}